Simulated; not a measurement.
{"material": "Si₀.₁₂₅Ge₀.₈₄₃₇₅Sn₀.₀₃₁₂₅/ZnS₀.₁₈₇₅Se₀.₈₁₂₅ on GaAs(110)", "family": "junctions between semiconductors of different families", "design": {"substrate": "GaAs", "face": "110", "first": "Si0.125Ge0.84375Sn0.03125", "second": "ZnS0.1875Se0.8125"}, "junction": "Si₀.₁₂₅Ge₀.₈₄₃₇₅Sn₀.₀₃₁₂₅/ZnS₀.₁₈₇₅Se₀.₈₁₂₅ on GaAs(110)", "substrate": "GaAs", "face": "110", "method": "VASP. Each layer is strained to the substrate's lattice and relaxed in r²SCAN+rVV10. Its band edges are HSE06's, plus the shift that spin–orbit coupling gives the valence edge in r²SCAN. A superlattice of the two, relaxed in r²SCAN, lines them up. An alloy's conduction edge is the centre of its lowest unfolded valley. Its valence edge comes from the centre of its cell's three top levels, split again by the standard three-band formula, with its parents' calculated splitting under this strain and the cell's own strength of spin–orbit coupling.", "check_against_measurements": {"summary": "Against 14 measured junctions between families, the barrier for holes missed by 0.38 eV on average and by up to 0.75. Ten have germanium or its tin alloy as one side, six of them from one laboratory, and all ten steps came out too large in size. Only two join a III–V to a II–VI, and both came out about 0.2 eV too small. The other two, with silicon and copper chloride, came out 0.6 eV too small, and silicon-rich layers were left out of these rules after that was seen. Ten were measured on (001), where the offset depends on the interface's make-up, and all were calculated on (110). Barriers for electrons missed by 0.34 on average, their changes were no better than predicting none, and the gaps weren't scored.", "properties": {"barrier for holes": {"bar": "missed, with values 0.38 eV off on average against a bar of 0.34, though its error in a change is 0.17 where predicting no change has 0.49", "least_change_taken_as_resolved": "0.65 eV"}}, "failed": {"barrier for electrons": "an error in a change of 0.34 eV, against a bar of 0.17 and 0.33 for predicting no change"}}, "limits": "The atoms are at rest and the interfaces abrupt. Each layer is taken as coherent and uniform, whether or not it could be grown so. This method's gaps are mostly too small, by up to about 0.3 eV in cubic III–V compounds, 0.5 in cubic II–VI ones and 0.9 in ZnO, so it can close a narrow gap that is really open. Real interfaces between families mix and dope each other, which is left out. Against the centre of the top levels in cells of 256 atoms, in r²SCAN without spin–orbit coupling, an alloy's valence edge was mostly within 0.04 eV, but up to 0.12 too low in alloys of very unlike anions, whose highest, partly localised level lay up to 0.18 above it. The small cell also mixes the valleys, so the conduction edge can lie 0.3 eV above the cell's lowest level, and is then uncertain by about 0.1.", "definition": "A barrier is the step in energy that a carrier meets in passing from the first layer into the second, as the mean of the superlattice's two interfaces. For electrons it is the second layer's conduction edge less the first's, and for holes the first layer's valence edge less the second's.", "barriers_eV": {"HSE06": {"electrons": -0.028, "holes": 1.595}, "HSE06 with spin–orbit coupling": {"electrons": -0.028, "holes": 1.607}}, "alignment_as_calculated": "of type II, with electrons in the second layer and holes in the first, whose edges lie 0.75 eV apart, though its smaller barrier is near enough to zero for the method's error to change the type", "first_layer": {"material": "Si0.125Ge0.84375Sn0.03125", "cell": "one special quasirandom structure of 32 atoms", "unstrained_a_by_Vegards_law_A": 5.651, "mean_strain_in_plane_percent": 0.0, "strain_along_growth_axis_percent": -0.05, "mean_tensile_stress_in_plane_GPa": 0.1, "mean_bond_lengths_A": {"Ge–Ge": 2.449, "Ge–Sn": 2.568, "Si–Ge": 2.412, "Si–Si": 2.384}, "band_gap_eV": {"HSE06": 0.873, "HSE06 with spin–orbit coupling": 0.779}, "HSE06_valleys_above_conduction_edge_eV": {"L": [0.01, 0.0, 0.01, 0.01], "Δ": [0.13, 0.13, 0.11], "X": [0.27, 0.23, 0.21], "Γ": [0.24]}, "splitting_of_top_two_valence_bands_from_its_parents_under_this_strain_eV": 0.0, "small_cells_own_highest_level_above_the_valence_edge_eV": 0.014, "structure_before_relaxing": {"cell_A": [[7.992, 0.0, 0.0], [0.0, 11.302, 0.0], [0.0, 0.0, 7.992]], "symbols": ["Si", "Ge", "Ge", "Ge", "Ge", "Ge", "Ge", "Ge", "Si", "Ge", "Si", "Ge", "Ge", "Ge", "Ge", "Si", "Sn", "Ge", "Ge", "Ge", "Ge", "Ge", "Ge", "Ge", "Ge", "Ge", "Ge", "Ge", "Ge", "Ge", "Ge", "Ge"], "positions_A": [[0.0, 0.0, 0.999], [0.0, 1.413, 2.997], [1.998, 2.826, 2.997], [1.998, 4.238, 0.999], [0.0, 0.0, 4.995], [0.0, 1.413, 6.993], [1.998, 2.826, 6.993], [1.998, 4.238, 4.995], [0.0, 5.651, 0.999], [0.0, 7.064, 2.997], [1.998, 8.476, 2.997], [1.998, 9.889, 0.999], [0.0, 5.651, 4.995], [0.0, 7.064, 6.993], [1.998, 8.476, 6.993], [1.998, 9.889, 4.995], [3.996, 0.0, 0.999], [3.996, 1.413, 2.997], [5.994, 2.826, 2.997], [5.994, 4.238, 0.999], [3.996, 0.0, 4.995], [3.996, 1.413, 6.993], [5.994, 2.826, 6.993], [5.994, 4.238, 4.995], [3.996, 5.651, 0.999], [3.996, 7.064, 2.997], [5.994, 8.476, 2.997], [5.994, 9.889, 0.999], [3.996, 5.651, 4.995], [3.996, 7.064, 6.993], [5.994, 8.476, 6.993], [5.994, 9.889, 4.995]]}, "structure_after_relaxing": {"cell_A": [[7.992, 0.0, 0.0], [0.0, 11.302, 0.0], [0.0, 0.0, 7.988]], "symbols": ["Si", "Ge", "Ge", "Ge", "Ge", "Ge", "Ge", "Ge", "Si", "Ge", "Si", "Ge", "Ge", "Ge", "Ge", "Si", "Sn", "Ge", "Ge", "Ge", "Ge", "Ge", "Ge", "Ge", "Ge", "Ge", "Ge", "Ge", "Ge", "Ge", "Ge", "Ge"], "positions_A": [[0.008, -0.018, 1.003], [0.004, 1.38, 2.972], [1.973, 2.848, 3.003], [1.97, 4.262, 0.999], [0.031, -0.03, 4.988], [0.009, 1.373, 7.012], [1.973, 2.848, 6.982], [1.975, 4.255, 4.993], [0.008, 5.662, 1.004], [0.032, 7.048, 2.989], [1.973, 8.475, 3.027], [1.886, 9.813, 1.027], [0.004, 5.66, 4.989], [0.006, 7.025, 6.999], [1.974, 8.477, 6.956], [1.99, 9.863, 4.965], [3.992, -0.007, 1.001], [3.992, 1.491, 3.081], [6.019, 2.842, 3.007], [6.021, 4.268, 1.003], [3.963, -0.022, 4.987], [3.988, 1.484, 6.902], [6.019, 2.841, 6.978], [6.016, 4.261, 4.989], [3.986, 5.665, 1.003], [3.964, 7.1, 2.996], [6.018, 8.453, 3.002], [6.108, 9.838, 0.998], [3.991, 5.658, 4.989], [3.991, 7.077, 6.99], [6.019, 8.453, 6.982], [5.999, 9.886, 4.991]]}}, "second_layer": {"material": "ZnS0.1875Se0.8125", "cell": "one special quasirandom structure of 32 atoms", "unstrained_a_by_Vegards_law_A": 5.595, "mean_strain_in_plane_percent": 1.0, "strain_along_growth_axis_percent": -0.71, "mean_tensile_stress_in_plane_GPa": 1.3, "mean_bond_lengths_A": {"Zn–S": 2.358, "Zn–Se": 2.451}, "band_gap_eV": {"HSE06": 2.44, "HSE06 with spin–orbit coupling": 2.358}, "HSE06_valleys_above_conduction_edge_eV": {"Γ": [0.0], "L": [1.18, 1.18, 1.32, 1.32], "X": [1.37, 1.38, 1.38], "Δ": [1.49, 1.51, 1.49]}, "splitting_of_top_two_valence_bands_from_its_parents_under_this_strain_eV": 0.073, "small_cells_own_highest_level_above_the_valence_edge_eV": 0.006, "structure_before_relaxing": {"cell_A": [[7.992, 0.0, 0.0], [0.0, 11.302, 0.0], [0.0, 0.0, 7.865]], "symbols": ["Zn", "S", "Zn", "S", "Zn", "Se", "Zn", "Se", "Zn", "S", "Zn", "Se", "Zn", "Se", "Zn", "Se", "Zn", "Se", "Zn", "Se", "Zn", "Se", "Zn", "Se", "Zn", "Se", "Zn", "Se", "Zn", "Se", "Zn", "Se"], "positions_A": [[0.0, 0.0, 0.983], [0.0, 1.413, 2.95], [1.998, 2.826, 2.95], [1.998, 4.238, 0.983], [0.0, 0.0, 4.916], [0.0, 1.413, 6.882], [1.998, 2.826, 6.882], [1.998, 4.238, 4.916], [0.0, 5.651, 0.983], [0.0, 7.064, 2.95], [1.998, 8.476, 2.95], [1.998, 9.889, 0.983], [0.0, 5.651, 4.916], [0.0, 7.064, 6.882], [1.998, 8.476, 6.882], [1.998, 9.889, 4.916], [3.996, 0.0, 0.983], [3.996, 1.413, 2.95], [5.994, 2.826, 2.95], [5.994, 4.238, 0.983], [3.996, 0.0, 4.916], [3.996, 1.413, 6.882], [5.994, 2.826, 6.882], [5.994, 4.238, 4.916], [3.996, 5.651, 0.983], [3.996, 7.064, 2.95], [5.994, 8.476, 2.95], [5.994, 9.889, 0.983], [3.996, 5.651, 4.916], [3.996, 7.064, 6.882], [5.994, 8.476, 6.882], [5.994, 9.889, 4.916]]}, "structure_after_relaxing": {"cell_A": [[7.992, 0.0, 0.0], [0.0, 11.302, 0.0], [0.0, 0.0, 7.856]], "symbols": ["Zn", "S", "Zn", "S", "Zn", "Se", "Zn", "Se", "Zn", "S", "Zn", "Se", "Zn", "Se", "Zn", "Se", "Zn", "Se", "Zn", "Se", "Zn", "Se", "Zn", "Se", "Zn", "Se", "Zn", "Se", "Zn", "Se", "Zn", "Se"], "positions_A": [[0.003, 0.047, 1.045], [0.014, 1.437, 2.937], [1.934, 2.822, 2.888], [1.973, 4.244, 1.006], [0.011, 0.056, 4.844], [0.014, 1.43, 6.881], [1.983, 2.886, 6.94], [1.977, 4.241, 4.893], [0.06, 5.639, 1.044], [0.009, 7.052, 2.932], [1.933, 8.413, 2.944], [1.978, 9.897, 1.002], [0.005, 5.694, 4.846], [0.006, 7.047, 6.886], [1.983, 8.478, 6.875], [1.978, 9.895, 4.889], [3.996, -0.018, 0.995], [3.985, 1.448, 2.939], [6.061, 2.767, 2.941], [6.011, 4.252, 1.002], [3.986, -0.007, 4.899], [3.983, 1.44, 6.883], [6.009, 2.83, 6.878], [6.016, 4.246, 4.889], [3.928, 5.573, 0.996], [3.988, 7.062, 2.933], [6.06, 8.404, 2.936], [6.016, 9.899, 1.002], [3.993, 5.629, 4.899], [3.987, 7.053, 6.888], [6.006, 8.47, 6.881], [6.014, 9.898, 4.888]]}}, "superlattice_before_relaxing": {"cell_A": [[7.992, 0.0, 0.0], [0.0, 11.302, 0.0], [0.0, 0.0, 31.688]], "symbols": ["Si", "Ge", "Ge", "Ge", "Ge", "Ge", "Ge", "Ge", "Si", "Ge", "Si", "Ge", "Ge", "Ge", "Ge", "Si", "Sn", "Ge", "Ge", "Ge", "Ge", "Ge", "Ge", "Ge", "Ge", "Ge", "Ge", "Ge", "Ge", "Ge", "Ge", "Ge", "Si", "Ge", "Ge", "Ge", "Ge", "Ge", "Ge", "Ge", "Si", "Ge", "Si", "Ge", "Ge", "Ge", "Ge", "Si", "Sn", "Ge", "Ge", "Ge", "Ge", "Ge", "Ge", "Ge", "Ge", "Ge", "Ge", "Ge", "Ge", "Ge", "Ge", "Ge", "Zn", "S", "Zn", "S", "Zn", "Se", "Zn", "Se", "Zn", "S", "Zn", "Se", "Zn", "Se", "Zn", "Se", "Zn", "Se", "Zn", "Se", "Zn", "Se", "Zn", "Se", "Zn", "Se", "Zn", "Se", "Zn", "Se", "Zn", "Se", "Zn", "S", "Zn", "S", "Zn", "Se", "Zn", "Se", "Zn", "S", "Zn", "Se", "Zn", "Se", "Zn", "Se", "Zn", "Se", "Zn", "Se", "Zn", "Se", "Zn", "Se", "Zn", "Se", "Zn", "Se", "Zn", "Se", "Zn", "Se"], "positions_A": [[0.008, 11.284, 1.003], [0.004, 1.38, 2.972], [1.973, 2.848, 3.003], [1.97, 4.262, 0.999], [0.031, 11.272, 4.988], [0.009, 1.373, 7.012], [1.973, 2.848, 6.982], [1.975, 4.255, 4.993], [0.008, 5.662, 1.004], [0.032, 7.048, 2.989], [1.973, 8.475, 3.027], [1.886, 9.813, 1.027], [0.004, 5.66, 4.989], [0.006, 7.025, 6.999], [1.974, 8.477, 6.956], [1.99, 9.863, 4.965], [3.992, 11.295, 1.001], [3.992, 1.491, 3.081], [6.019, 2.842, 3.007], [6.021, 4.268, 1.003], [3.963, 11.28, 4.987], [3.988, 1.484, 6.902], [6.019, 2.841, 6.978], [6.016, 4.261, 4.989], [3.986, 5.665, 1.003], [3.964, 7.1, 2.996], [6.018, 8.453, 3.002], [6.108, 9.838, 0.998], [3.991, 5.658, 4.989], [3.991, 7.077, 6.99], [6.019, 8.453, 6.982], [5.999, 9.886, 4.991], [0.008, 11.284, 8.99], [0.004, 1.38, 10.96], [1.973, 2.848, 10.991], [1.97, 4.262, 8.986], [0.031, 11.272, 12.975], [0.009, 1.373, 15.0], [1.973, 2.848, 14.97], [1.975, 4.255, 12.98], [0.008, 5.662, 8.992], [0.032, 7.048, 10.976], [1.973, 8.475, 11.014], [1.886, 9.813, 9.015], [0.004, 5.66, 12.977], [0.006, 7.025, 14.987], [1.974, 8.477, 14.943], [1.99, 9.863, 12.953], [3.992, 11.295, 8.989], [3.992, 1.491, 11.069], [6.019, 2.842, 10.995], [6.021, 4.268, 8.99], [3.963, 11.28, 12.974], [3.988, 1.484, 14.89], [6.019, 2.841, 14.966], [6.016, 4.261, 12.977], [3.986, 5.665, 8.991], [3.964, 7.1, 10.983], [6.018, 8.453, 10.99], [6.108, 9.838, 8.986], [3.991, 5.658, 12.976], [3.991, 7.077, 14.978], [6.019, 8.453, 14.97], [5.999, 9.886, 12.979], [0.003, 0.047, 17.02], [0.014, 1.437, 18.912], [1.934, 2.822, 18.863], [1.973, 4.244, 16.981], [0.011, 0.056, 20.82], [0.014, 1.43, 22.856], [1.983, 2.886, 22.916], [1.977, 4.241, 20.869], [0.06, 5.639, 17.02], [0.009, 7.052, 18.908], [1.933, 8.413, 18.92], [1.978, 9.897, 16.978], [0.005, 5.694, 20.822], [0.006, 7.047, 22.862], [1.983, 8.478, 22.85], [1.978, 9.895, 20.864], [3.996, 11.284, 16.971], [3.985, 1.448, 18.915], [6.061, 2.767, 18.917], [6.011, 4.252, 16.978], [3.986, 11.295, 20.874], [3.983, 1.44, 22.859], [6.009, 2.83, 22.853], [6.016, 4.246, 20.865], [3.928, 5.573, 16.972], [3.988, 7.062, 18.909], [6.06, 8.404, 18.912], [6.016, 9.899, 16.978], [3.993, 5.629, 20.874], [3.987, 7.053, 22.864], [6.006, 8.47, 22.856], [6.014, 9.898, 20.863], [0.003, 0.047, 24.877], [0.014, 1.437, 26.769], [1.934, 2.822, 26.719], [1.973, 4.244, 24.838], [0.011, 0.056, 28.676], [0.014, 1.43, 30.713], [1.983, 2.886, 30.772], [1.977, 4.241, 28.725], [0.06, 5.639, 24.876], [0.009, 7.052, 26.764], [1.933, 8.413, 26.776], [1.978, 9.897, 24.834], [0.005, 5.694, 28.678], [0.006, 7.047, 30.718], [1.983, 8.478, 30.706], [1.978, 9.895, 28.721], [3.996, 11.284, 24.827], [3.985, 1.448, 26.771], [6.061, 2.767, 26.773], [6.011, 4.252, 24.834], [3.986, 11.295, 28.731], [3.983, 1.44, 30.715], [6.009, 2.83, 30.71], [6.016, 4.246, 28.721], [3.928, 5.573, 24.828], [3.988, 7.062, 26.765], [6.06, 8.404, 26.768], [6.016, 9.899, 24.834], [3.993, 5.629, 28.731], [3.987, 7.053, 30.72], [6.006, 8.47, 30.713], [6.014, 9.898, 28.72]]}, "superlattice_after_relaxing": {"cell_A": [[7.992, 0.0, 0.0], [0.0, 11.302, 0.0], [0.0, 0.0, 31.688]], "symbols": ["Si", "Ge", "Ge", "Ge", "Ge", "Ge", "Ge", "Ge", "Si", "Ge", "Si", "Ge", "Ge", "Ge", "Ge", "Si", "Sn", "Ge", "Ge", "Ge", "Ge", "Ge", "Ge", "Ge", "Ge", "Ge", "Ge", "Ge", "Ge", "Ge", "Ge", "Ge", "Si", "Ge", "Ge", "Ge", "Ge", "Ge", "Ge", "Ge", "Si", "Ge", "Si", "Ge", "Ge", "Ge", "Ge", "Si", "Sn", "Ge", "Ge", "Ge", "Ge", "Ge", "Ge", "Ge", "Ge", "Ge", "Ge", "Ge", "Ge", "Ge", "Ge", "Ge", "Zn", "S", "Zn", "S", "Zn", "Se", "Zn", "Se", "Zn", "S", "Zn", "Se", "Zn", "Se", "Zn", "Se", "Zn", "Se", "Zn", "Se", "Zn", "Se", "Zn", "Se", "Zn", "Se", "Zn", "Se", "Zn", "Se", "Zn", "Se", "Zn", "S", "Zn", "S", "Zn", "Se", "Zn", "Se", "Zn", "S", "Zn", "Se", "Zn", "Se", "Zn", "Se", "Zn", "Se", "Zn", "Se", "Zn", "Se", "Zn", "Se", "Zn", "Se", "Zn", "Se", "Zn", "Se", "Zn", "Se"], "positions_A": [[0.003, 11.344, 1.092], [0.002, 1.549, 2.98], [1.965, 3.02, 3.034], [1.957, 4.325, 0.969], [0.028, 11.429, 4.991], [0.006, 1.536, 7.011], [1.97, 3.009, 7.016], [1.972, 4.413, 5.027], [0.009, 5.717, 1.095], [0.031, 7.229, 2.99], [1.969, 8.658, 3.073], [1.863, 9.875, 1.021], [-0.0, 5.818, 4.986], [0.004, 7.187, 6.998], [1.97, 8.64, 6.982], [1.988, 10.025, 5.004], [3.993, 11.331, 1.082], [3.989, 1.671, 3.066], [6.021, 3.012, 3.048], [6.031, 4.342, 1.0], [3.959, 11.443, 4.979], [3.984, 1.643, 6.906], [6.015, 3.0, 7.007], [6.012, 4.419, 5.026], [3.984, 5.7, 1.139], [3.96, 7.288, 3.013], [6.016, 8.636, 3.027], [6.127, 9.899, 0.95], [3.988, 5.816, 4.991], [3.986, 7.238, 6.99], [6.015, 8.615, 7.008], [5.995, 10.046, 5.021], [0.003, 11.449, 8.985], [-0.002, 1.533, 10.953], [1.965, 3.004, 11.03], [1.965, 4.423, 9.021], [0.032, 11.442, 12.97], [0.006, 1.467, 15.03], [2.0, 2.882, 14.93], [1.988, 4.428, 13.023], [0.004, 5.823, 8.99], [0.029, 7.191, 10.979], [1.964, 8.629, 11.017], [1.877, 9.977, 9.032], [0.001, 5.829, 13.0], [0.019, 7.126, 15.055], [1.998, 8.534, 14.819], [1.994, 10.043, 12.932], [3.988, 11.454, 9.002], [3.991, 1.659, 11.082], [6.021, 3.004, 11.012], [6.019, 4.431, 9.01], [3.953, 11.46, 12.996], [3.983, 1.448, 15.072], [5.985, 2.844, 14.853], [5.996, 4.435, 12.99], [3.984, 5.823, 8.983], [3.96, 7.267, 10.958], [6.02, 8.609, 11.014], [6.108, 9.999, 9.012], [3.987, 5.842, 12.945], [3.971, 7.098, 15.034], [5.989, 8.49, 14.89], [5.987, 10.061, 12.997], [-0.002, 0.027, 16.943], [0.013, 1.285, 18.943], [1.933, 2.655, 18.854], [1.974, 4.119, 16.975], [0.011, -0.098, 20.836], [0.014, 1.278, 22.866], [1.984, 2.731, 22.884], [1.98, 4.091, 20.847], [0.079, 5.618, 16.929], [0.013, 6.892, 18.937], [1.934, 8.241, 18.895], [1.98, 9.798, 16.963], [0.011, 5.537, 20.837], [0.012, 6.896, 22.864], [1.987, 8.327, 22.824], [1.978, 9.743, 20.833], [4.003, 11.246, 16.923], [3.988, 1.299, 18.952], [6.064, 2.607, 18.899], [6.011, 4.149, 16.965], [3.989, 11.138, 20.886], [3.987, 1.291, 22.852], [6.01, 2.682, 22.829], [6.018, 4.099, 20.841], [3.911, 5.546, 16.872], [3.99, 6.902, 18.925], [6.066, 8.225, 18.913], [6.016, 9.79, 17.004], [3.993, 5.477, 20.885], [3.989, 6.902, 22.868], [6.011, 8.311, 22.831], [6.016, 9.745, 20.846], [0.008, -0.115, 24.878], [0.02, 1.274, 26.777], [1.939, 2.658, 26.666], [1.975, 4.09, 24.801], [0.011, -0.128, 28.674], [0.001, 1.292, 30.739], [1.98, 2.844, 30.773], [1.977, 4.084, 28.648], [0.064, 5.482, 24.867], [0.018, 6.9, 26.758], [1.942, 8.259, 26.76], [1.984, 9.738, 24.815], [0.009, 5.506, 28.642], [0.001, 6.901, 30.7], [1.969, 8.431, 30.815], [1.979, 9.725, 28.715], [4.004, 11.12, 24.798], [3.989, 1.287, 26.731], [6.067, 2.603, 26.74], [6.014, 4.099, 24.813], [3.994, 11.111, 28.666], [3.998, 1.414, 30.538], [6.015, 2.855, 30.81], [6.028, 4.083, 28.681], [3.927, 5.42, 24.826], [3.994, 6.902, 26.772], [6.068, 8.239, 26.733], [6.022, 9.738, 24.807], [4.001, 5.452, 28.732], [3.998, 6.978, 30.69], [6.025, 8.433, 30.768], [6.021, 9.729, 28.672]]}, "run_times": ["r²SCAN+rVV10 relaxation of a strained layer in VASP, 2 runs (32 atoms): 2,120 to 2,284 s each on 16 vCPUs (AMD EPYC).", "r²SCAN and HSE06 levels of a strained layer in VASP, 2 runs (32 atoms): 1,610 to 3,662 s each on 16 vCPUs (AMD EPYC).", "r²SCAN levels of a strained layer, without and with spin–orbit coupling, in VASP, 2 runs (32 atoms): 811 to 1,026 s each on 16 vCPUs (AMD EPYC).", "r²SCAN relaxation of the superlattice in VASP (128 atoms): 4,197 s on 60 vCPUs (AMD EPYC)."]}